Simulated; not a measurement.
{"material": "amorphous SiO₂/largely crystalline HfO₂ with an oxide layer of 75% Ba and 25% Ti", "family": "dipole layers between amorphous silica and largely crystalline hafnia", "design": {"dopant": "Ba", "codopant": "Ti", "share": 25}, "added_cations_1e14_per_cm2": {"Ba": 5.44, "Ti": 1.81}, "method": "Learned potentials made this structure. NEP89 quenched the two films, and PET-MAD relaxed them, and then, with every mass set to 25 u, melted the middle of the stack at 5000 K, held it at 3200 K for 4.5 ps, cooled it to 1400 K in 9 ps and then to 100 K, and relaxed it. r²SCAN at 500 eV (PAW, Γ point, dipole correction) then relaxed it for up to 12 steps, towards 0.12 eV/Å. Atoms tagged 0 stayed where the potentials put them, and those tagged 2 moved as one body. The undoped stacks' and crystalline oxides' values were calculated beforehand in the DFT code, with the same PAW files. A threshold shift is the vacuum step of a blank, which is the same stack with a layer of HfO₂, less this stack's.", "check_against_measurements": "This method missed its check: for six elements, differences between mean shifts were 0.32 V off, where 0.25 was allowed and predicting no change gives 0.44. That supports a large change's direction, and not its size. The other quantities are unchecked. No measured shift was compared for Ba. Measured with Ti alone, in other stacks: about +0.25 V for 1 nm of its oxide (Maeng et al., Applied Physics Letters 96, 082905, 2010).", "limits": "There is no silicon channel, gate metal or fixed charge, and the layer was put at the interface by hand. The potentials have no explicit long-range electrostatics. PET-MAD's energies favour large dipoles more than r²SCAN's do, so it probably exaggerates differences between layers. The slab's free faces can set its gap. The melt's height is fixed by an assumed volume for each oxide, which the added thickness mostly repeats.", "note": "This is one small glass. Its step scatters from glass to glass by 0.6 to 1.2 V, depending on the layer, so only the mean of many is a prediction. A state's shares are as the DFT code divides it among the atoms, and another division would give other shares.", "zero_of_the_shifts": "The blank only adds HfO₂ to HfO₂, which should shift nothing, yet its vacuum step lies 0.26 ± 0.05 V from that of the stack with no layer, for an unknown cause. So the zero of these shifts is unsure by about that much, and those from the blank were mostly more negative than the measured ones.", "threshold_shift_of_all_cells_V": {"mean": -1.033, "standard_error": 0.081, "cells": 127, "mean_from_the_stack_with_no_layer": -0.768}, "r2SCAN": {"vacuum_step_hafnia_less_silica_eV": -2.406, "slab_gap_eV": 2.2, "highest_filled_state_shares": {"O": 0.93, "Si": 0.04, "Hf": 0.0, "Ba": 0.03, "Ti": 0.0}, "lowest_empty_state_shares": {"O": 0.48, "Si": 0.0, "Hf": 0.52, "Ba": 0.0, "Ti": 0.0}, "threshold_shift_V": 1.38, "largest_force_left_eV_per_angstrom": 0.678, "dopants": {"Ba": {"effective_coordination_number": 5.37, "oxygen_bond_angstrom": 2.696, "share_of_its_oxygens_on_Si": 0.63, "share_of_its_oxygens_on_Hf": 0.43}, "Ti": {"effective_coordination_number": 4.04, "oxygen_bond_angstrom": 1.849, "share_of_its_oxygens_on_Si": 0.62, "share_of_its_oxygens_on_Hf": 0.12}}, "Si_O_Si_bridges": 41, "oxygens_on_one_Si": 14, "O_O_bonds": 0}, "structure_from_the_learned_potentials": {"cell_angstrom": [10.5, 10.5, 30.0], "elements": "O Si O Si O O O O O O Si O Si O O O O Si O Si O O O Si O O Si O O O O Si Si Si O O Si O Si O O O O O O O Si Si Si O Si O Si Si O Si O O O O Si O Si Si O O O O O O Si O O Hf O O O O O O O Hf O O Hf O O Hf Hf Hf Hf O O O O O Hf O O O O O Hf O Hf Hf Hf O Hf O Hf Hf O O O Hf O Hf Hf O O O O Hf O O O O O O Hf O O Hf O O Hf O O Hf Hf O O O Ba O Ba Ba Ti Ba O O Ti O O O O O O O Ba Ba", "tags": "100011000101101101011011100110011111000111001110001001111000010000000100112112122211122211122211212112212121122112112112212212222112221121122211111111111111111111", "positions_angstrom": [[1.475, 3.258, 10.288], [8.499, 0.38, 6.65], [6.005, 5.307, 8.243], [9.253, 5.872, 7.186], [6.867, 5.533, 12.26], [8.789, 5.22, 10.409], [2.183, 1.842, 8.431], [8.112, 10.235, 8.094], [0.698, 2.908, 6.511], [6.504, 9.011, 9.716], [9.8, 2.844, 7.358], [0.375, 6.632, 10.707], [1.012, 1.901, 9.519], [5.594, 0.103, 7.624], [4.21, 4.03, 9.776], [1.073, 0.596, 10.47], [1.512, 9.627, 8.1], [7.336, 8.822, 11.101], [10.091, 1.973, 8.694], [9.375, 6.679, 10.058], [6.721, 3.742, 10.354], [7.318, 10.379, 5.638], [6.536, 1.103, 9.771], [6.781, 6.889, 13.159], [7.936, 10.059, 11.89], [7.854, 5.862, 6.353], [1.434, 7.113, 6.336], [9.984, 8.409, 19.575], [2.743, 8.814, 10.057], [1.994, 0.681, 6.071], [9.397, 4.352, 7.724], [1.333, 6.753, 14.836], [3.066, 1.589, 12.892], [2.938, 3.858, 10.761], [0.201, 4.673, 12.586], [6.257, 8.049, 12.108], [5.011, 2.874, 6.436], [5.503, 6.865, 6.135], [4.252, 7.87, 6.143], [8.579, 7.816, 10.826], [1.659, 6.694, 13.207], [3.33, 0.303, 11.831], [9.069, 6.907, 8.449], [4.816, 9.271, 5.427], [1.373, 9.195, 12.278], [2.54, 5.329, 11.292], [5.285, 1.173, 15.138], [2.5, 8.381, 8.492], [2.096, 2.129, 6.827], [8.59, 2.023, 6.628], [2.073, 9.95, 11.092], [5.71, 4.23, 5.854], [5.738, 3.947, 9.119], [1.123, 5.823, 11.93], [4.536, 10.256, 15.569], [7.724, 4.524, 11.358], [1.266, 2.933, 19.423], [1.685, 7.072, 7.956], [0.053, 6.23, 6.218], [9.991, 10.393, 6.344], [1.025, 9.971, 6.57], [5.661, 6.784, 14.282], [6.66, 10.376, 8.806], [6.28, 5.552, 6.642], [3.852, 8.416, 7.61], [5.303, 1.534, 5.554], [3.381, 3.003, 6.402], [5.571, 2.79, 7.98], [1.128, 8.597, 5.741], [3.405, 2.903, 11.982], [5.718, 0.02, 6.001], [2.946, 6.941, 5.65], [3.655, 4.249, 18.346], [4.265, 9.904, 17.505], [6.376, 9.145, 22.753], [1.066, 10.294, 20.854], [7.47, 7.738, 20.347], [6.374, 3.898, 22.754], [8.408, 4.905, 14.773], [8.127, 3.572, 24.565], [8.126, 8.824, 24.566], [4.624, 5.013, 23.048], [5.534, 8.502, 18.02], [9.665, 5.929, 19.144], [0.157, 6.844, 20.572], [9.875, 9.146, 22.749], [1.133, 1.13, 24.513], [8.125, 10.261, 23.04], [9.562, 10.367, 19.792], [2.877, 4.099, 20.179], [8.366, 7.477, 18.463], [9.878, 1.172, 22.558], [4.627, 1.13, 24.512], [2.872, 3.9, 22.755], [9.746, 2.401, 14.698], [6.809, 0.97, 14.761], [4.626, 10.26, 23.04], [4.914, 7.566, 20.336], [1.123, 3.57, 24.573], [5.53, 0.503, 18.533], [8.066, 9.606, 18.52], [6.375, 6.423, 22.563], [2.875, 7.676, 24.144], [0.433, 5.428, 15.241], [2.875, 2.423, 24.14], [3.239, 8.513, 20.635], [9.876, 2.426, 24.141], [9.762, 3.548, 17.597], [6.274, 9.366, 19.835], [1.121, 8.823, 24.567], [1.125, 5.011, 23.047], [9.949, 3.835, 19.422], [3.062, 1.247, 17.64], [2.878, 1.176, 22.552], [0.131, 7.866, 15.006], [1.963, 0.96, 19.382], [4.621, 3.57, 24.568], [7.27, 2.455, 20.891], [4.659, 2.446, 18.277], [9.878, 3.895, 22.754], [8.118, 1.133, 24.51], [8.265, 7.342, 13.686], [1.131, 6.383, 24.516], [1.124, 10.262, 23.039], [2.87, 9.532, 18.947], [2.88, 6.426, 22.56], [2.874, 9.151, 22.758], [9.875, 6.422, 22.563], [8.127, 6.382, 24.518], [6.331, 2.886, 19.315], [6.302, 6.026, 20.383], [6.374, 1.173, 22.554], [4.626, 8.82, 24.566], [6.376, 7.674, 24.145], [1.004, 4.923, 20.904], [0.219, 0.654, 18.41], [9.876, 7.678, 24.142], [7.765, 0.104, 20.887], [7.934, 4.508, 20.918], [6.373, 2.425, 24.138], [8.127, 5.012, 23.045], [4.626, 6.38, 24.522], [4.672, 10.048, 20.963], [1.967, 7.156, 20.046], [3.792, 8.394, 13.384], [8.331, 3.378, 12.328], [9.928, 10.121, 13.471], [1.398, 2.957, 16.063], [9.472, 3.86, 13.751], [6.41, 1.556, 12.044], [8.975, 2.126, 19.954], [6.887, 5.994, 18.537], [9.164, 6.59, 15.114], [3.578, 2.238, 20.076], [1.76, 1.534, 13.762], [4.637, 4.913, 20.934], [4.403, 1.644, 13.853], [5.222, 2.344, 16.322], [2.736, 7.048, 15.546], [8.297, 7.235, 16.524], [8.139, 1.751, 16.82], [5.104, 6.146, 16.583]]}, "structure_after_r2SCAN": {"cell_angstrom": [10.5, 10.5, 30.0], "elements": "O Si O Si O O O O O O Si O Si O O O O Si O Si O O O Si O O Si O O O O Si Si Si O O Si O Si O O O O O O O Si Si Si O Si O Si Si O Si O O O O Si O Si Si O O O O O O Si O O Hf O O O O O O O Hf O O Hf O O Hf Hf Hf Hf O O O O O Hf O O O O O Hf O Hf Hf Hf O Hf O Hf Hf O O O Hf O Hf Hf O O O O Hf O O O O O O Hf O O Hf O O Hf O O Hf Hf O O O Ba O Ba Ba Ti Ba O O Ti O O O O O O O Ba Ba", "tags": "100011000101101101011011100110011111000111001110001001111000010000000100112112122211122211122211212112212121122112112112212212222112221121122211111111111111111111", "positions_angstrom": [[1.543, 3.171, 10.358], [8.499, 0.38, 6.65], [6.005, 5.307, 8.243], [9.253, 5.872, 7.186], [6.98, 5.132, 12.348], [8.822, 5.172, 10.359], [2.183, 1.842, 8.431], [8.112, 10.235, 8.094], [0.698, 2.908, 6.511], [6.496, 8.911, 9.618], [9.8, 2.844, 7.358], [0.383, 6.574, 10.742], [1.01, 1.871, 9.516], [5.594, 0.103, 7.624], [4.24, 4.045, 9.817], [0.942, 0.533, 10.416], [1.512, 9.627, 8.1], [7.209, 8.627, 11.036], [10.091, 1.973, 8.694], [9.393, 6.645, 10.05], [6.774, 3.634, 10.258], [7.318, 10.379, 5.638], [6.492, 1.006, 9.867], [6.678, 6.538, 13.107], [7.585, 9.849, 11.985], [7.854, 5.862, 6.353], [1.434, 7.113, 6.336], [9.027, 6.984, 19.688], [2.705, 8.802, 10.075], [1.994, 0.681, 6.071], [9.397, 4.352, 7.724], [1.194, 6.501, 14.938], [2.879, 1.629, 12.883], [2.99, 3.822, 10.812], [0.261, 4.472, 12.485], [6.212, 7.605, 11.929], [5.011, 2.874, 6.436], [5.503, 6.865, 6.135], [4.252, 7.87, 6.143], [8.623, 7.79, 10.858], [1.557, 6.494, 13.312], [3.109, 0.321, 11.847], [9.069, 6.907, 8.449], [4.816, 9.271, 5.427], [1.256, 9.071, 12.222], [2.57, 5.314, 11.314], [4.82, 0.487, 15.075], [2.5, 8.381, 8.492], [2.096, 2.129, 6.827], [8.59, 2.023, 6.628], [1.931, 9.925, 11.08], [5.71, 4.23, 5.854], [5.738, 3.947, 9.119], [1.105, 5.694, 11.931], [4.0, 9.58, 15.311], [7.837, 4.307, 11.249], [0.338, 1.535, 19.201], [1.685, 7.072, 7.956], [0.053, 6.23, 6.218], [9.991, 10.393, 6.344], [1.025, 9.971, 6.57], [5.45, 6.391, 14.102], [6.66, 10.376, 8.806], [6.28, 5.552, 6.642], [3.852, 8.416, 7.61], [5.303, 1.534, 5.554], [3.381, 3.003, 6.402], [5.571, 2.79, 7.98], [1.128, 8.597, 5.741], [3.496, 2.902, 12.052], [5.718, 0.02, 6.001], [2.946, 6.941, 5.65], [2.701, 2.836, 18.28], [3.343, 8.529, 16.953], [5.488, 7.644, 22.629], [0.356, 8.819, 20.65], [6.442, 6.411, 20.196], [5.486, 2.397, 22.63], [8.722, 4.348, 14.396], [7.239, 2.071, 24.441], [7.238, 7.322, 24.442], [3.736, 3.511, 22.924], [4.729, 7.223, 17.598], [8.802, 4.529, 19.106], [-0.669, 5.4, 20.522], [8.987, 7.645, 22.626], [0.245, -0.371, 24.389], [7.237, 8.76, 22.916], [8.691, 8.967, 19.756], [1.973, 2.62, 20.09], [7.554, 6.072, 18.432], [8.99, -0.33, 22.435], [3.739, -0.371, 24.388], [1.984, 2.398, 22.631], [9.463, 1.681, 14.351], [6.322, 0.166, 14.652], [3.738, 8.759, 22.917], [3.897, 6.206, 19.909], [0.235, 2.069, 24.449], [4.591, -0.884, 18.259], [7.247, 8.248, 18.419], [5.487, 4.921, 22.439], [1.987, 6.175, 24.021], [0.552, 5.101, 15.455], [1.987, 0.922, 24.016], [2.253, 7.312, 20.334], [8.988, 0.924, 24.017], [8.76, 2.216, 17.565], [5.32, 8.047, 19.467], [0.233, 7.322, 24.443], [0.237, 3.509, 22.924], [8.984, 2.43, 19.419], [2.21, -0.05, 17.343], [1.99, -0.325, 22.429], [-0.112, 7.468, 15.054], [1.076, -0.425, 19.043], [3.733, 2.069, 24.445], [6.392, 0.989, 20.843], [3.804, 1.05, 18.164], [8.99, 2.394, 22.63], [7.23, -0.368, 24.386], [8.045, 7.002, 13.846], [0.243, 4.881, 24.393], [0.236, 8.761, 22.916], [2.066, 8.222, 18.603], [1.992, 4.925, 22.436], [1.986, 7.649, 22.634], [8.987, 4.921, 22.439], [7.239, 4.881, 24.394], [5.363, 1.42, 19.381], [5.24, 4.775, 20.183], [5.486, -0.329, 22.43], [3.738, 7.318, 24.442], [5.488, 6.173, 24.021], [0.117, 3.448, 20.795], [-0.742, -0.819, 18.258], [8.988, 6.177, 24.018], [6.873, -1.331, 20.777], [7.152, 2.998, 20.805], [5.485, 0.924, 24.014], [7.239, 3.511, 22.921], [3.738, 4.878, 24.398], [3.82, 8.598, 20.823], [1.096, 5.783, 19.933], [3.706, 8.04, 12.972], [8.518, 2.997, 11.956], [9.615, 9.572, 13.391], [0.603, 2.349, 16.332], [9.671, 3.153, 13.389], [6.289, 1.476, 12.158], [8.084, 0.663, 19.826], [6.032, 4.666, 18.358], [9.082, 5.998, 15.068], [2.612, 0.75, 19.936], [1.526, 1.862, 13.632], [3.724, 3.495, 20.831], [4.111, 1.388, 13.934], [4.788, 1.397, 16.447], [2.551, 7.017, 15.668], [8.039, 6.05, 16.517], [7.41, 0.16, 16.973], [4.754, 5.091, 16.116]]}, "run_times": ["melt and quench of 2 cells with the learned potential PET-MAD, 64 runs (162 atoms): 2,388 to 5,431 s each on 4 vCPUs (AMD EPYC, Intel Xeon).", "r²SCAN relaxation, 127 runs (162 atoms): 102 to 823 s each on 16 vCPUs (AMD EPYC, Intel Xeon).", "HSE06 single point, 4 runs (162 atoms): 502 to 1,070 s each on 16 vCPUs (AMD EPYC, Intel Xeon)."]}